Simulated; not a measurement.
{"formula": "PtV2S6", "space_group": "C2/m", "property": "band gap", "method": {"name": "HSE06, without phonons or spin–orbit coupling, but for the values that name the coupling", "program": "dft", "known_error": "In our tests HSE06 closed several narrow gaps, of up to 0.3 eV, and an optical one of 0.75 eV. A zero can also be false where the real crystal has a lower symmetry."}, "notes": ["The calculation keeps the crystal's symmetry, so it could miss a gap that needs orbitals or charges to order, or atoms to pair."], "values": {"band_gap_eV": 0.0, "band_gap_with_spin_orbit_eV": 0.0}, "structure": {"cell": {"a": 11.778, "b": 3.076, "c": 9.664, "beta": 115.46}, "sites": [["Pt", "2a", 0, 0, 0], ["V", "4i", 0.321, 0, 0.7063], ["S", "4i", 0.013, 0, 0.2473], ["S", "4i", 0.2179, 0, 0.1339], ["S", "4i", 0.3319, 0, 0.4554]], "relaxed_in": "r²SCAN+rVV10", "starting_structure": "a calculated one from the Alexandria database"}, "ground_state": {"method": "r²SCAN+rVV10", "program": "dft", "energy_above_hull_meV_per_atom": 86, "band_gap_eV": 0.0, "band_gap_with_spin_orbit_eV": 0.0, "magnetic_order": "none"}, "notes_on_the_results": {"notes": ["The valence and conduction bands overlap, by at least 0.62 eV.", "When HSE06 is made self-consistent with spin–orbit coupling, any gap is still under 0.05 eV."]}, "run_times": {"this_property": ["HSE06 single point with band energies (9 atoms, 108 k-points, bands at 9 k-points): 21 s on 16 vCPUs (AMD EPYC).", "HSE06 single point (9 atoms, 108 k-points): 20 s on 16 vCPUs (AMD EPYC).", "HSE06+SOC single point with band energies (9 atoms, 108 k-points, bands at 3 k-points): 3.3 min on 16 vCPUs (AMD EPYC).", "Together these used 64 vCPU-minutes."]}}